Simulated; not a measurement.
{"formula": "SrPt2CuAl", "space_group": "I-4m2", "property": "plasma frequency and Fermi velocity", "method": {"name": "r²SCAN", "program": "The DFT code and BoltzTraP2 26.3.1", "known_error": "In our tests on 28 metals, its plasma frequencies missed the measured ones by 13% in the median and were mostly too high, most of all in the magnets Fe and FeSn, at 1.7 and 2.6 times the measured."}, "notes": ["BoltzTraP2 interpolated the bands from 187 irreducible k-points. The sums over the Fermi surface are at 300 K, without spin–orbit coupling. The plasma frequency is Drude's, unscreened. All electrons are taken to have one mean free path λ, which isn't calculated. Correlations that make electrons heavier are left out."], "values": {"plasma_frequency_eV": 4.73, "rms_fermi_velocity_1e5_m_per_s": 6.22, "resistivity_times_mean_free_path_1e-16_ohm_m2": 14.7, "lowest_plasma_frequency_eV": 4.35, "highest_plasma_frequency_eV": 4.91, "resistivity_times_mean_free_path_along_best_axis_1e-16_ohm_m2": 13.8, "resistivity_times_mean_free_path_along_worst_axis_1e-16_ohm_m2": 16.9}, "structure": {"cell": {"a": 4.135, "c": 11.219}, "sites": [["Sr", "2a", 0, 0, 0], ["Pt", "4e", 0, 0, 0.3805], ["Cu", "2c", 0, 0.5, 0.25], ["Al", "2d", 0, 0.5, 0.75]], "relaxed_in": "r²SCAN", "starting_structure": "a calculated one from the Alexandria database"}, "ground_state": {"method": "r²SCAN", "program": "dft", "energy_above_hull_meV_per_atom": 94, "magnetic_order": "none"}, "notes_on_the_results": {"notes": ["The plasma frequency is 4.91 eV in the ab plane and 4.35 along c, with a root mean square of 4.73. On their own k-mesh, these sums have 0.42 states per eV and atom at the Fermi level.", "The resistivity times λ is 13.8 × 10⁻¹⁶ Ω m² in the ab plane and 16.9 along c, with a harmonic mean of 14.7."]}, "run_times": {"this_property": ["r²SCAN single point with band energies, 3 runs (5 atoms, 512 k-points): from 14 s (bands at 89 k-points) to 27 s (bands at 320 k-points) on 4 vCPUs (AMD EPYC), summing to 60 s.", "BoltzTraP2, band interpolation and Boltzmann transport, 2 runs (5 atoms, 4 bands): 10 s (89 irreducible k-points) and 10 s (187 irreducible k-points) on 4 vCPUs (Intel Xeon).", "Together these used 5.3 vCPU-minutes."]}}